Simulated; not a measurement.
{"formula": "AuZnIn4", "space_group": "P4/mmm", "property": "relaxed structure and formation energy", "method": {"name": "r²SCAN", "program": "dft", "known_error": "On alloys and other crystals with few anions or none in our tests, it missed measured formation enthalpies by 0.05 eV per atom and volumes by 1.5% on average. Its competing phases and elements may have used any of our builds. Put on one zero, their energies agreed within 0.13 meV per atom in nine of ten, but about one magnetic run in fifty ended in another state."}, "notes": ["A learned potential took the relaxation's first steps, and DFT finished it. No distortion of lower symmetry was looked for, except any that an order of spins or orbitals brings, so the crystal may be unstable against one.", "The values with spin–orbit coupling rest on a further run, with no atom moved. All the others leave it out.", "The hull is built from a list of measured and predicted phases of these elements, in the same method. Most of those were relaxed by a learned potential and then loosely by DFT, which in a few left the potential's cell as it was.", "In our tests the cohesive energies of 22 transition metals missed by 0.4 eV per atom on average, and a compound carries its elements' errors in proportion.", "The states at the Fermi level are averaged over about 0.1 eV.", "The formation energy is relative to fcc Au, hcp Zn and tetragonal In.", "Our list of phases has no other structure of this formula, so none was compared."], "values": {"formation_energy_eV_per_atom": -0.164, "energy_above_hull_meV_per_atom": 0, "cohesive_energy_eV_per_atom": 2.58, "band_gap_eV": 0.0, "states_at_fermi_level_per_eV_per_atom": 0.36, "unenhanced_sommerfeld_coefficient_mJ_per_K2_per_mol_of_atoms": 0.84, "density_g_per_cm3": 8.51, "volume_Å3_per_atom": 23.48, "magnetic_order": "none", "formation_energy_with_spin_orbit_eV_per_atom": -0.173, "band_gap_with_spin_orbit_eV": 0.0, "states_at_fermi_level_with_spin_orbit_per_eV_per_atom": 0.35, "dimensions_of_bonding": 3, "is_polar": false, "nearest_neighbours_Å": {"Zn–In": 2.83, "Au–In": 2.85}, "neighbours": {"Au": "8 In at 2.85 Å [cube]", "Zn": "8 In at 2.83 Å [cube]", "In": "2 Zn at 2.83 Å, 2 Au at 2.85 Å and 6 In (4 at 3.26, 1 at 3.27 and 1 at 3.34 Å)"}, "lowest_mixture_of_other_formulas": [{"formula": "AuIn2", "space_group": "Fm-3m", "share_of_atoms": 0.5, "formation_energy_eV_per_atom": -0.312, "structure_is_from": "the Materials Project"}, {"formula": "ZnIn2", "space_group": "Fm-3m", "share_of_atoms": 0.5, "formation_energy_eV_per_atom": -0.011, "structure_is_from": "Alexandria"}], "energy_above_that_mixture_meV_per_atom": -3}, "structure": {"cell": {"a": 4.616, "c": 6.611}, "sites": [["Au", "1a", 0, 0, 0], ["Zn", "1d", 0.5, 0.5, 0.5], ["In", "4i", 0, 0.5, 0.2525]], "relaxed_in": "r²SCAN", "before_relaxation": {"source": "a guess, made by putting other elements into another crystal's structure, and relaxing or resizing it with learned potentials", "space_group": "P4/mmm", "cell": {"a": 4.644, "c": 6.545}, "sites": [["Au", "1a", 0, 0, 0], ["Zn", "1d", 0.5, 0.5, 0.5], ["In", "4i", 0, 0.5, 0.2507]]}}, "notes_on_the_results": {"notes": ["The relaxed crystal is itself among the listed phases, one built by analogy with a form of AgAuIn₄.", "No lower state came from starting with parallel spins."]}, "run_times": {"relaxation_and_ground_state": ["The learned potential PET-MAD, first guess at the structure, which DFT may not use (6 atoms): 13 s on 4 vCPUs (AMD EPYC).", "r²SCAN single point, 5 runs (6 atoms): from 7 s (216 k-points, light settings) to 12 s (216 k-points, spin-polarised, light settings) on 4 vCPUs (AMD EPYC), summing to 54 s.", "r²SCAN relaxation (6 atoms, 256 k-points, 4 steps): 13 s on 4 vCPUs (AMD EPYC).", "r²SCAN relaxation (6 atoms, 640 k-points, 5 steps): 10 s on 16 vCPUs (AMD EPYC).", "r²SCAN single point with band energies (6 atoms, 288 k-points, bands at 157 k-points): 13 s on 4 vCPUs (AMD EPYC).", "r²SCAN single point with density of states (6 atoms, 245 k-points, 1,960-point k-mesh for the density of states): 14 s on 4 vCPUs (AMD EPYC).", "r²SCAN+SOC single point with density of states (6 atoms, 245 k-points, 1,960-point k-mesh for the density of states): 23 s on 16 vCPUs (AMD EPYC).", "Together these used 16 vCPU-minutes."]}}